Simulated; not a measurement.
{"material": "amorphous Nb₀.₇Hf₀.₃O₂.₃₅ on 4H-SiC", "family": "amorphous insulators on GaN and silicon carbide", "design": {"channel": "4H-SiC", "host": "Nb", "guest": "Hf", "share": 0.3, "nitrogen": 0}, "what": "one periodic stack of amorphous Nb₀.₇Hf₀.₃O₂.₃₅ and 4H-SiC(0001), with two interfaces", "formula": "Hf8Nb20C120H24O78Si120", "method": "Quenched from the melt with the learned potential PET-MAD, and partly relaxed in r²SCAN with the channel's inner planes held. The barriers use this stack's line-up, HSE06 edges for the channel, and dielectric-dependent PBE0 edges for the vibrating glass. The channel is two mirrored halves, whose backs are capped with hydrogen and face each other across a gap.", "check_against_measurements": {"summary": "Barriers for holes were compared with 18 photoemission values from three groups, mostly of simple oxides on GaN. A change of insulator within one group's values was 0.63 eV off, against 1.03 eV for predicting no change, but among the metal oxides alone it was hardly better than predicting no change. Barriers for electrons failed the same check (1.6 eV off, no better than no change), and oxynitrides, the interface's own dipole and the other properties are unchecked.", "properties": {"barrier for holes": {"bar": "missed, with an error in a change of 0.63 eV, where 0.5 was allowed and predicting no change gives 1.03", "least_change_taken_as_resolved": "0.65 eV"}}, "failed": {"barrier for electrons": "an error in a change of 1.63 eV, against a bar of 0.50 and 1.60 for predicting no change"}}, "known_limit": "Against 12 measured cases on GaN and SiC, ten of this method's conduction edges were within about 0.8 eV, as often high as low. MgO's was about 3 eV too low, and that of an oxide of Al and Ti 1.5 eV too high. So a change in the barrier for electrons between insulators was no better than predicting none.", "caveats": ["By our own rule, a cell is partly crystallised if its cations' strongest Bragg peak is over half a perfect crystal's. Glassy ones have 0.15 to 0.4 of it, and some lie between.", "The hybrid's gaps of these glasses can miss those of real films by about 2 eV either way. Silica's is 9.9 eV against a measured 8.9 (Afanas'ev and Stesmans, 2000), and MgO's barriers on GaN are 2.3 eV for holes and 0.1 for electrons, against a measured 1.2 and 2.8 (Supardan and colleagues, 2019)."], "quench_ps": 13.8, "partly_crystallised": false, "strongest_bragg_peak_of_the_cations": 0.273, "barriers_ev": {"electrons": -0.248, "holes": 2.653}, "r2scan_gap_at_one_k_point_ev": 1.54, "largest_force_left_ev_angstrom": 0.251, "structure_from_learned_potential": {"lattice_angstrom": [[9.228, 5.328, 0.0], [-9.228, 5.328, 0.0], [0.0, 0.0, 47.291]], "sites_fractional": [["Si", 0.9974, 0.4997, 0.5805], ["Si", 0.1613, 0.8354, 0.581], ["Si", 0.9992, 0.0024, 0.5794], ["Si", 0.165, 0.3333, 0.5786], ["Si", 0.3306, 0.6652, 0.5782], ["Si", 0.3409, 0.1715, 0.5816], ["Si", 0.5013, 0.5015, 0.5786], ["Si", 0.6623, 0.8309, 0.5795], ["Si", 0.4987, 0.9964, 0.5811], ["Si", 0.6685, 0.336, 0.5796], ["Si", 0.8331, 0.6711, 0.5797], ["Si", 0.8354, 0.1697, 0.5796], ["C", 0.164, 0.6683, 0.5672], ["C", 0.3333, 0.0004, 0.568], ["C", 0.1701, 0.1673, 0.5669], ["C", 0.3322, 0.4996, 0.566], ["C", 0.4977, 0.8327, 0.5658], ["C", 0.502, 0.3346, 0.566], ["C", 0.6671, 0.6685, 0.5654], ["C", 0.8314, 0.0004, 0.5667], ["C", 0.6651, 0.1656, 0.5672], ["C", 0.8334, 0.5033, 0.5665], ["C", 0.9986, 0.8361, 0.5659], ["C", 0.0001, 0.3353, 0.5655], ["Si", 0.1658, 0.6671, 0.5268], ["Si", 0.3333, 0.0001, 0.5273], ["Si", 0.1677, 0.1665, 0.5267], ["Si", 0.333, 0.4999, 0.5261], ["Si", 0.4997, 0.8336, 0.5262], ["Si", 0.5003, 0.3332, 0.5264], ["Si", 0.6671, 0.6671, 0.5261], ["Si", 0.8329, 0.9999, 0.5266], ["Si", 0.666, 0.1661, 0.5268], ["Si", 0.8332, 0.5006, 0.5266], ["Si", 0.9997, 0.8338, 0.5264], ["Si", 0.9999, 0.3338, 0.5262], ["C", 0.1667, 0.5, 0.513], ["C", 0.3333, 0.8333, 0.513], ["C", 0.1667, 1.0, 0.513], ["C", 0.3333, 0.3333, 0.513], ["C", 0.5, 0.6667, 0.513], ["C", 0.5, 0.1667, 0.513], ["C", 0.6667, 0.5, 0.513], ["C", 0.8333, 0.8333, 0.513], ["C", 0.6667, 1.0, 0.513], ["C", 0.8333, 0.3333, 0.513], ["C", 0.0, 0.6667, 0.513], ["C", 0.0, 0.1667, 0.513], ["Si", 0.1667, 0.5, 0.473], ["Si", 0.3333, 0.8333, 0.473], ["Si", 0.1667, 1.0, 0.473], ["Si", 0.3333, 0.3333, 0.473], ["Si", 0.5, 0.6667, 0.473], ["Si", 0.5, 0.1667, 0.473], ["Si", 0.6667, 0.5, 0.473], ["Si", 0.8333, 0.8333, 0.473], ["Si", 0.6667, 1.0, 0.473], ["Si", 0.8333, 0.3333, 0.473], ["Si", 0.0, 0.6667, 0.473], ["Si", 0.0, 0.1667, 0.473], ["C", 0.1667, 0.6667, 0.4597], ["C", 0.3333, 0.0, 0.4597], ["C", 0.1667, 0.1667, 0.4597], ["C", 0.3333, 0.5, 0.4597], ["C", 0.5, 0.8333, 0.4597], ["C", 0.5, 0.3333, 0.4597], ["C", 0.6667, 0.6667, 0.4597], ["C", 0.8333, 0.0, 0.4597], ["C", 0.6667, 0.1667, 0.4597], ["C", 0.8333, 0.5, 0.4597], ["C", 0.0, 0.8333, 0.4597], ["C", 0.0, 0.3333, 0.4597], ["Si", 0.1667, 0.6667, 0.4197], ["Si", 0.3333, 0.0, 0.4197], ["Si", 0.1667, 0.1667, 0.4197], ["Si", 0.3333, 0.5, 0.4197], ["Si", 0.5, 0.8333, 0.4197], ["Si", 0.5, 0.3333, 0.4197], ["Si", 0.6667, 0.6667, 0.4197], ["Si", 0.8333, 0.0, 0.4197], ["Si", 0.6667, 0.1667, 0.4197], ["Si", 0.8333, 0.5, 0.4197], ["Si", 0.0, 0.8333, 0.4197], ["Si", 0.0, 0.3333, 0.4197], ["C", 1.0, 0.5, 0.4066], ["C", 0.1667, 0.8333, 0.4066], ["C", 0.0, 0.0, 0.4066], ["C", 0.1667, 0.3333, 0.4066], ["C", 0.3333, 0.6667, 0.4066], ["C", 0.3333, 0.1667, 0.4066], ["C", 0.5, 0.5, 0.4066], ["C", 0.6667, 0.8333, 0.4066], ["C", 0.5, 1.0, 0.4066], ["C", 0.6667, 0.3333, 0.4066], ["C", 0.8333, 0.6667, 0.4066], ["C", 0.8333, 0.1667, 0.4066], ["Si", 1.0, 0.5, 0.3665], ["Si", 0.1667, 0.8333, 0.3665], ["Si", 0.0, 0.0, 0.3665], ["Si", 0.1667, 0.3333, 0.3665], ["Si", 0.3333, 0.6667, 0.3665], ["Si", 0.3333, 0.1667, 0.3665], ["Si", 0.5, 0.5, 0.3665], ["Si", 0.6667, 0.8333, 0.3665], ["Si", 0.5, 1.0, 0.3665], ["Si", 0.6667, 0.3333, 0.3665], ["Si", 0.8333, 0.6667, 0.3665], ["Si", 0.8333, 0.1667, 0.3665], ["C", 0.1667, 0.6667, 0.3532], ["C", 0.3333, 0.0, 0.3532], ["C", 0.1667, 0.1667, 0.3532], ["C", 0.3333, 0.5, 0.3532], ["C", 0.5, 0.8333, 0.3532], ["C", 0.5, 0.3333, 0.3532], ["C", 0.6667, 0.6667, 0.3532], ["C", 0.8333, 0.0, 0.3532], ["C", 0.6667, 0.1667, 0.3532], ["C", 0.8333, 0.5, 0.3532], ["C", 0.0, 0.8333, 0.3532], ["C", 0.0, 0.3333, 0.3532], ["H", 0.1667, 0.6667, 0.3306], ["H", 0.3333, 0.0, 0.3306], ["H", 0.1667, 0.1667, 0.3306], ["H", 0.3333, 0.5, 0.3306], ["H", 0.5, 0.8333, 0.3306], ["H", 0.5, 0.3333, 0.3306], ["H", 0.6667, 0.6667, 0.3306], ["H", 0.8333, 0.0, 0.3306], ["H", 0.6667, 0.1667, 0.3306], ["H", 0.8333, 0.5, 0.3306], ["H", 0.0, 0.8333, 0.3306], ["H", 0.0, 0.3333, 0.3306], ["Si", 0.0048, 0.5032, 0.0003], ["Si", 0.1703, 0.8355, 0.9989], ["Si", 0.999, 0.0001, 1.0], ["Si", 0.1666, 0.3367, 0.0016], ["Si", 0.3376, 0.6726, 0.0], ["Si", 0.3345, 0.1689, 0.9998], ["Si", 0.5019, 0.5034, 0.9997], ["Si", 0.6678, 0.8345, 0.001], ["Si", 0.5032, 0.0017, 0.9998], ["Si", 0.6663, 0.331, 0.9998], ["Si", 0.8379, 0.662, 0.9976], ["Si", 0.8312, 0.1691, 0.9992], ["C", 0.1706, 0.6706, 0.0133], ["C", 0.3352, 0.0028, 0.0125], ["C", 0.1668, 0.1674, 0.0131], ["C", 0.3348, 0.5031, 0.013], ["C", 0.5025, 0.8358, 0.014], ["C", 0.5, 0.3354, 0.0124], ["C", 0.6717, 0.6671, 0.0123], ["C", 0.8346, 0.0023, 0.0126], ["C", 0.6665, 0.1665, 0.014], ["C", 0.8346, 0.4985, 0.013], ["C", 0.0008, 0.8332, 0.0116], ["C", 0.9999, 0.3342, 0.0132], ["Si", 0.1675, 0.6677, 0.0531], ["Si", 0.3337, 0.0005, 0.0529], ["Si", 0.1667, 0.1665, 0.0533], ["Si", 0.3337, 0.5008, 0.0532], ["Si", 0.5003, 0.834, 0.0535], ["Si", 0.4999, 0.3336, 0.0529], ["Si", 0.668, 0.6664, 0.0528], ["Si", 0.8335, 0.0006, 0.053], ["Si", 0.6666, 0.1665, 0.0533], ["Si", 0.8334, 0.4998, 0.0529], ["Si", 0.9998, 0.8329, 0.0525], ["Si", 0.9995, 0.3334, 0.0532], ["C", 0.1667, 0.5, 0.0664], ["C", 0.3333, 0.8333, 0.0664], ["C", 0.1667, 1.0, 0.0664], ["C", 0.3333, 0.3333, 0.0664], ["C", 0.5, 0.6667, 0.0664], ["C", 0.5, 0.1667, 0.0664], ["C", 0.6667, 0.5, 0.0664], ["C", 0.8333, 0.8333, 0.0664], ["C", 0.6667, 1.0, 0.0664], ["C", 0.8333, 0.3333, 0.0664], ["C", 0.0, 0.6667, 0.0664], ["C", 0.0, 0.1667, 0.0664], ["Si", 0.1667, 0.5, 0.1065], ["Si", 0.3333, 0.8333, 0.1065], ["Si", 0.1667, 1.0, 0.1065], ["Si", 0.3333, 0.3333, 0.1065], ["Si", 0.5, 0.6667, 0.1065], ["Si", 0.5, 0.1667, 0.1065], ["Si", 0.6667, 0.5, 0.1065], ["Si", 0.8333, 0.8333, 0.1065], ["Si", 0.6667, 1.0, 0.1065], ["Si", 0.8333, 0.3333, 0.1065], ["Si", 0.0, 0.6667, 0.1065], ["Si", 0.0, 0.1667, 0.1065], ["C", 0.1667, 0.6667, 0.1198], ["C", 0.3333, 0.0, 0.1198], ["C", 0.1667, 0.1667, 0.1198], ["C", 0.3333, 0.5, 0.1198], ["C", 0.5, 0.8333, 0.1198], ["C", 0.5, 0.3333, 0.1198], ["C", 0.6667, 0.6667, 0.1198], ["C", 0.8333, 0.0, 0.1198], ["C", 0.6667, 0.1667, 0.1198], ["C", 0.8333, 0.5, 0.1198], ["C", 0.0, 0.8333, 0.1198], ["C", 0.0, 0.3333, 0.1198], ["Si", 0.1667, 0.6667, 0.1597], ["Si", 0.3333, 0.0, 0.1597], ["Si", 0.1667, 0.1667, 0.1597], ["Si", 0.3333, 0.5, 0.1597], ["Si", 0.5, 0.8333, 0.1597], ["Si", 0.5, 0.3333, 0.1597], ["Si", 0.6667, 0.6667, 0.1597], ["Si", 0.8333, 0.0, 0.1597], ["Si", 0.6667, 0.1667, 0.1597], ["Si", 0.8333, 0.5, 0.1597], ["Si", 0.0, 0.8333, 0.1597], ["Si", 0.0, 0.3333, 0.1597], ["C", 1.0, 0.5, 0.1729], ["C", 0.1667, 0.8333, 0.1729], ["C", 0.0, 0.0, 0.1729], ["C", 0.1667, 0.3333, 0.1729], ["C", 0.3333, 0.6667, 0.1729], ["C", 0.3333, 0.1667, 0.1729], ["C", 0.5, 0.5, 0.1729], ["C", 0.6667, 0.8333, 0.1729], ["C", 0.5, 1.0, 0.1729], ["C", 0.6667, 0.3333, 0.1729], ["C", 0.8333, 0.6667, 0.1729], ["C", 0.8333, 0.1667, 0.1729], ["Si", 1.0, 0.5, 0.213], ["Si", 0.1667, 0.8333, 0.213], ["Si", 0.0, 0.0, 0.213], ["Si", 0.1667, 0.3333, 0.213], ["Si", 0.3333, 0.6667, 0.213], ["Si", 0.3333, 0.1667, 0.213], ["Si", 0.5, 0.5, 0.213], ["Si", 0.6667, 0.8333, 0.213], ["Si", 0.5, 1.0, 0.213], ["Si", 0.6667, 0.3333, 0.213], ["Si", 0.8333, 0.6667, 0.213], ["Si", 0.8333, 0.1667, 0.213], ["C", 0.1667, 0.6667, 0.2263], ["C", 0.3333, 0.0, 0.2263], ["C", 0.1667, 0.1667, 0.2263], ["C", 0.3333, 0.5, 0.2263], ["C", 0.5, 0.8333, 0.2263], ["C", 0.5, 0.3333, 0.2263], ["C", 0.6667, 0.6667, 0.2263], ["C", 0.8333, 0.0, 0.2263], ["C", 0.6667, 0.1667, 0.2263], ["C", 0.8333, 0.5, 0.2263], ["C", 0.0, 0.8333, 0.2263], ["C", 0.0, 0.3333, 0.2263], ["H", 0.1667, 0.6667, 0.2489], ["H", 0.3333, 0.0, 0.2489], ["H", 0.1667, 0.1667, 0.2489], ["H", 0.3333, 0.5, 0.2489], ["H", 0.5, 0.8333, 0.2489], ["H", 0.5, 0.3333, 0.2489], ["H", 0.6667, 0.6667, 0.2489], ["H", 0.8333, 0.0, 0.2489], ["H", 0.6667, 0.1667, 0.2489], ["H", 0.8333, 0.5, 0.2489], ["H", 0.0, 0.8333, 0.2489], ["H", 0.0, 0.3333, 0.2489], ["O", 0.6933, 0.9386, 0.8538], ["O", 0.18, 0.8384, 0.9643], ["O", 0.452, 0.8009, 0.9148], ["O", 0.4826, 0.0919, 0.9191], ["Nb", 0.0535, 0.1886, 0.6427], ["Hf", 0.3327, 0.8877, 0.9343], ["O", 0.6549, 0.8222, 0.9664], ["Hf", 0.6475, 0.6559, 0.6408], ["O", 0.8357, 0.4032, 0.9219], ["O", 0.882, 0.4674, 0.8518], ["O", 0.0728, 0.7847, 0.6724], ["Nb", 0.5219, 0.2771, 0.6472], ["O", 0.4069, 0.9365, 0.8662], ["O", 0.9762, 0.4914, 0.6742], ["O", 0.9526, 0.8268, 0.8359], ["O", 0.9982, 0.01, 0.6144], ["O", 0.0927, 0.0784, 0.7925], ["O", 0.6256, 0.267, 0.8812], ["O", 0.2209, 0.9496, 0.9056], ["O", 0.4931, 0.9727, 0.6161], ["Nb", 0.2459, 0.195, 0.6942], ["Nb", 0.1212, 0.6519, 0.691], ["O", 0.7784, 0.8931, 0.7997], ["O", 0.3889, 0.1644, 0.6768], ["O", 0.8306, 0.7934, 0.6613], ["O", 0.9488, 0.7714, 0.7703], ["O", 0.0985, 0.0476, 0.6619], ["O", 0.7525, 0.2121, 0.828], ["O", 0.4626, 0.6347, 0.8691], ["O", 0.877, 0.1612, 0.7869], ["Hf", 0.4015, 0.1062, 0.8806], ["O", 0.9225, 0.2128, 0.6632], ["O", 0.1707, 0.6683, 0.9171], ["Hf", 0.6877, 0.1959, 0.9372], ["O", 0.8538, 0.6461, 0.9629], ["O", 0.9828, 0.4874, 0.6145], ["O", 0.0197, 0.5168, 0.9662], ["O", 0.2314, 0.8834, 0.7899], ["O", 0.0052, 0.1715, 0.8381], ["Nb", 0.0588, 0.2379, 0.8], ["O", 0.9403, 0.695, 0.904], ["O", 0.7475, 0.0676, 0.9109], ["O", 0.3361, 0.5158, 0.9192], ["O", 0.5114, 0.5065, 0.6124], ["O", 0.64, 0.8132, 0.6138], ["O", 0.6549, 0.3149, 0.9659], ["O", 0.5006, 0.5226, 0.9648], ["O", 0.0039, 0.5999, 0.8005], ["O", 0.9228, 0.949, 0.887], ["O", 0.5899, 0.4605, 0.6607], ["O", 0.1374, 0.8394, 0.6151], ["Nb", 0.7254, 0.0282, 0.8176], ["O", 0.2351, 0.5701, 0.7083], ["O", 0.475, 0.1558, 0.8348], ["Nb", 0.2962, 0.4913, 0.7367], ["O", 0.3297, 0.664, 0.6133], ["O", 0.1541, 0.3222, 0.613], ["Nb", 0.0072, 0.8554, 0.6441], ["O", 0.5295, 0.7267, 0.6621], ["Nb", 0.1054, 0.7174, 0.7697], ["Nb", 0.7377, 0.9164, 0.8919], ["O", 0.5031, 0.0012, 0.9651], ["Hf", 0.8521, 0.3347, 0.6427], ["O", 0.3497, 0.3749, 0.7172], ["Hf", 0.3575, 0.9122, 0.8257], ["Nb", 0.3168, 0.5596, 0.797], ["O", 0.0074, 0.016, 0.964], ["O", 0.1421, 0.7565, 0.851], ["Nb", 0.438, 0.8015, 0.6405], ["O", 0.8513, 0.1837, 0.6139], ["O", 0.658, 0.2366, 0.6622], ["Nb", 0.9477, 0.8849, 0.7999], ["O", 0.3042, 0.6976, 0.8203], ["O", 0.3943, 0.3313, 0.8727], ["O", 0.1574, 0.4958, 0.868], ["O", 0.4437, 0.6111, 0.7598], ["O", 0.287, 0.3751, 0.8282], ["O", 0.5001, 0.6101, 0.8121], ["O", 0.0814, 0.693, 0.7279], ["Nb", 0.0623, 0.5617, 0.8375], ["O", 0.6565, 0.7386, 0.9131], ["Nb", 0.6669, 0.3148, 0.8448], ["Nb", 0.5134, 0.6786, 0.9424], ["O", 0.2037, 0.3674, 0.7701], ["Nb", 0.1606, 0.178, 0.9464], ["Nb", 0.4764, 0.5004, 0.8463], ["O", 0.5409, 0.9554, 0.8052], ["Nb", 0.9518, 0.5864, 0.9348], ["O", 0.1494, 0.2058, 0.9084], ["O", 0.1999, 0.3096, 0.668], ["O", 0.1635, 0.3295, 0.9659], ["O", 0.3019, 0.7733, 0.6671], ["O", 0.6413, 0.4814, 0.8384], ["O", 0.1398, 0.0771, 0.7203], ["Hf", 0.0474, 0.8533, 0.8764], ["O", 0.2004, 0.0619, 0.8596], ["O", 0.2185, 0.6201, 0.7666], ["O", 0.8344, 0.6912, 0.6145], ["O", 0.6779, 0.3355, 0.6143], ["Hf", 0.1762, 0.2297, 0.865], ["O", 0.3718, 0.1895, 0.616], ["O", 0.1043, 0.4369, 0.8117], ["Nb", 0.2961, 0.6205, 0.895], ["O", 0.8185, 0.1716, 0.9651], ["O", 0.3587, 0.6902, 0.9654], ["O", 0.3181, 0.1723, 0.9638]]}, "structure_after_r2scan": {"lattice_angstrom": [[9.228, 5.328, 0.0], [-9.228, 5.328, 0.0], [0.0, 0.0, 47.291]], "sites_fractional": [["Si", 0.9972, 0.4971, 0.5803], ["Si", 0.1617, 0.8326, 0.5806], ["Si", 0.0012, 0.0014, 0.58], ["Si", 0.1654, 0.3316, 0.5786], ["Si", 0.3303, 0.6635, 0.578], ["Si", 0.3416, 0.1705, 0.5818], ["Si", 0.5015, 0.4999, 0.5786], ["Si", 0.6618, 0.8293, 0.5796], ["Si", 0.4987, 0.9949, 0.5808], ["Si", 0.668, 0.334, 0.5788], ["Si", 0.8332, 0.6693, 0.5793], ["Si", 0.8319, 0.1658, 0.5791], ["C", 0.1638, 0.666, 0.5671], ["C", 0.333, 0.9991, 0.5683], ["C", 0.1704, 0.1663, 0.5672], ["C", 0.3323, 0.4982, 0.5661], ["C", 0.4976, 0.8312, 0.5659], ["C", 0.5016, 0.3334, 0.5659], ["C", 0.667, 0.6672, 0.5656], ["C", 0.832, 0.9979, 0.5672], ["C", 0.6636, 0.1637, 0.5666], ["C", 0.8337, 0.5018, 0.5665], ["C", 0.9991, 0.8349, 0.5661], ["C", 0.9994, 0.3326, 0.5658], ["Si", 0.1657, 0.6665, 0.5267], ["Si", 0.3333, 1.0, 0.5272], ["Si", 0.1677, 0.1662, 0.5268], ["Si", 0.333, 0.4995, 0.5261], ["Si", 0.4997, 0.8333, 0.5262], ["Si", 0.5001, 0.3329, 0.5263], ["Si", 0.667, 0.6669, 0.5261], ["Si", 0.833, 0.9992, 0.5267], ["Si", 0.6655, 0.1656, 0.5265], ["Si", 0.8333, 0.5005, 0.5265], ["Si", 0.9997, 0.8338, 0.5264], ["Si", 0.9998, 0.3334, 0.5263], ["C", 0.1667, 0.5, 0.513], ["C", 0.3333, 0.8333, 0.513], ["C", 0.1667, 1.0, 0.513], ["C", 0.3333, 0.3333, 0.513], ["C", 0.5, 0.6667, 0.513], ["C", 0.5, 0.1667, 0.513], ["C", 0.6667, 0.5, 0.513], ["C", 0.8333, 0.8333, 0.513], ["C", 0.6667, 1.0, 0.513], ["C", 0.8333, 0.3333, 0.513], ["C", 0.0, 0.6667, 0.513], ["C", 0.0, 0.1667, 0.513], ["Si", 0.1667, 0.5, 0.473], ["Si", 0.3333, 0.8333, 0.473], ["Si", 0.1667, 1.0, 0.473], ["Si", 0.3333, 0.3333, 0.473], ["Si", 0.5, 0.6667, 0.473], ["Si", 0.5, 0.1667, 0.473], ["Si", 0.6667, 0.5, 0.473], ["Si", 0.8333, 0.8333, 0.473], ["Si", 0.6667, 1.0, 0.473], ["Si", 0.8333, 0.3333, 0.473], ["Si", 0.0, 0.6667, 0.473], ["Si", 0.0, 0.1667, 0.473], ["C", 0.1667, 0.6667, 0.4597], ["C", 0.3333, 0.0, 0.4597], ["C", 0.1667, 0.1667, 0.4597], ["C", 0.3333, 0.5, 0.4597], ["C", 0.5, 0.8333, 0.4597], ["C", 0.5, 0.3333, 0.4597], ["C", 0.6667, 0.6667, 0.4597], ["C", 0.8333, 0.0, 0.4597], ["C", 0.6667, 0.1667, 0.4597], ["C", 0.8333, 0.5, 0.4597], ["C", 0.0, 0.8333, 0.4597], ["C", 0.0, 0.3333, 0.4597], ["Si", 0.1667, 0.6667, 0.4197], ["Si", 0.3333, 0.0, 0.4197], ["Si", 0.1667, 0.1667, 0.4197], ["Si", 0.3333, 0.5, 0.4197], ["Si", 0.5, 0.8333, 0.4197], ["Si", 0.5, 0.3333, 0.4197], ["Si", 0.6667, 0.6667, 0.4197], ["Si", 0.8333, 0.0, 0.4197], ["Si", 0.6667, 0.1667, 0.4197], ["Si", 0.8333, 0.5, 0.4197], ["Si", 0.0, 0.8333, 0.4197], ["Si", 0.0, 0.3333, 0.4197], ["C", 1.0, 0.5, 0.4066], ["C", 0.1667, 0.8333, 0.4066], ["C", 0.0, 0.0, 0.4066], ["C", 0.1667, 0.3333, 0.4066], ["C", 0.3333, 0.6667, 0.4066], ["C", 0.3333, 0.1667, 0.4066], ["C", 0.5, 0.5, 0.4066], ["C", 0.6667, 0.8333, 0.4066], ["C", 0.5, 1.0, 0.4066], ["C", 0.6667, 0.3333, 0.4066], ["C", 0.8333, 0.6667, 0.4066], ["C", 0.8333, 0.1667, 0.4066], ["Si", 1.0, 0.5, 0.3665], ["Si", 0.1667, 0.8333, 0.3665], ["Si", 0.0, 0.0, 0.3665], ["Si", 0.1667, 0.3333, 0.3665], ["Si", 0.3333, 0.6667, 0.3665], ["Si", 0.3333, 0.1667, 0.3665], ["Si", 0.5, 0.5, 0.3665], ["Si", 0.6667, 0.8333, 0.3665], ["Si", 0.5, 1.0, 0.3665], ["Si", 0.6667, 0.3333, 0.3665], ["Si", 0.8333, 0.6667, 0.3665], ["Si", 0.8333, 0.1667, 0.3665], ["C", 0.1667, 0.6667, 0.3532], ["C", 0.3333, 0.0, 0.3532], ["C", 0.1667, 0.1667, 0.3532], ["C", 0.3333, 0.5, 0.3532], ["C", 0.5, 0.8333, 0.3532], ["C", 0.5, 0.3333, 0.3532], ["C", 0.6667, 0.6667, 0.3532], ["C", 0.8333, 0.0, 0.3532], ["C", 0.6667, 0.1667, 0.3532], ["C", 0.8333, 0.5, 0.3532], ["C", 0.0, 0.8333, 0.3532], ["C", 0.0, 0.3333, 0.3532], ["H", 0.1667, 0.6667, 0.3306], ["H", 0.3333, 0.0, 0.3306], ["H", 0.1667, 0.1667, 0.3306], ["H", 0.3333, 0.5, 0.3306], ["H", 0.5, 0.8333, 0.3306], ["H", 0.5, 0.3333, 0.3306], ["H", 0.6667, 0.6667, 0.3306], ["H", 0.8333, 0.0, 0.3306], ["H", 0.6667, 0.1667, 0.3306], ["H", 0.8333, 0.5, 0.3306], ["H", 0.0, 0.8333, 0.3306], ["H", 0.0, 0.3333, 0.3306], ["Si", 0.0017, 0.5012, 0.0005], ["Si", 0.1685, 0.8344, 0.9992], ["Si", 0.9971, 0.9985, 0.0003], ["Si", 0.1648, 0.3355, 0.0019], ["Si", 0.3354, 0.6714, 0.0001], ["Si", 0.3336, 0.1677, 1.0], ["Si", 0.5005, 0.5031, 0.9995], ["Si", 0.6653, 0.8327, 0.0005], ["Si", 0.5012, 0.0005, 0.9998], ["Si", 0.6645, 0.33, 0.9997], ["Si", 0.8361, 0.661, 0.998], ["Si", 0.8293, 0.1674, 0.9993], ["C", 0.1684, 0.6689, 0.0133], ["C", 0.3341, 0.0017, 0.0127], ["C", 0.1657, 0.1664, 0.0133], ["C", 0.3336, 0.5024, 0.0129], ["C", 0.501, 0.8349, 0.0139], ["C", 0.4991, 0.3354, 0.0123], ["C", 0.6701, 0.6666, 0.0122], ["C", 0.8322, 0.0004, 0.0125], ["C", 0.6649, 0.1655, 0.0139], ["C", 0.8324, 0.4971, 0.0132], ["C", 0.9995, 0.8322, 0.0119], ["C", 0.998, 0.3327, 0.0133], ["Si", 0.1673, 0.6673, 0.0531], ["Si", 0.3336, 0.0004, 0.0529], ["Si", 0.1664, 0.1662, 0.0534], ["Si", 0.3335, 0.5007, 0.0532], ["Si", 0.5001, 0.8338, 0.0534], ["Si", 0.4998, 0.3337, 0.0529], ["Si", 0.6677, 0.6663, 0.0527], ["Si", 0.8328, 0.0, 0.053], ["Si", 0.6664, 0.1663, 0.0533], ["Si", 0.8329, 0.4993, 0.053], ["Si", 0.9995, 0.8326, 0.0527], ["Si", 0.999, 0.333, 0.0533], ["C", 0.1667, 0.5, 0.0664], ["C", 0.3333, 0.8333, 0.0664], ["C", 0.1667, 1.0, 0.0664], ["C", 0.3333, 0.3333, 0.0664], ["C", 0.5, 0.6667, 0.0664], ["C", 0.5, 0.1667, 0.0664], ["C", 0.6667, 0.5, 0.0664], ["C", 0.8333, 0.8333, 0.0664], ["C", 0.6667, 1.0, 0.0664], ["C", 0.8333, 0.3333, 0.0664], ["C", 0.0, 0.6667, 0.0664], ["C", 0.0, 0.1667, 0.0664], ["Si", 0.1667, 0.5, 0.1065], ["Si", 0.3333, 0.8333, 0.1065], ["Si", 0.1667, 1.0, 0.1065], ["Si", 0.3333, 0.3333, 0.1065], ["Si", 0.5, 0.6667, 0.1065], ["Si", 0.5, 0.1667, 0.1065], ["Si", 0.6667, 0.5, 0.1065], ["Si", 0.8333, 0.8333, 0.1065], ["Si", 0.6667, 1.0, 0.1065], ["Si", 0.8333, 0.3333, 0.1065], ["Si", 0.0, 0.6667, 0.1065], ["Si", 0.0, 0.1667, 0.1065], ["C", 0.1667, 0.6667, 0.1198], ["C", 0.3333, 0.0, 0.1198], ["C", 0.1667, 0.1667, 0.1198], ["C", 0.3333, 0.5, 0.1198], ["C", 0.5, 0.8333, 0.1198], ["C", 0.5, 0.3333, 0.1198], ["C", 0.6667, 0.6667, 0.1198], ["C", 0.8333, 0.0, 0.1198], ["C", 0.6667, 0.1667, 0.1198], ["C", 0.8333, 0.5, 0.1198], ["C", 0.0, 0.8333, 0.1198], ["C", 0.0, 0.3333, 0.1198], ["Si", 0.1667, 0.6667, 0.1597], ["Si", 0.3333, 0.0, 0.1597], ["Si", 0.1667, 0.1667, 0.1597], ["Si", 0.3333, 0.5, 0.1597], ["Si", 0.5, 0.8333, 0.1597], ["Si", 0.5, 0.3333, 0.1597], ["Si", 0.6667, 0.6667, 0.1597], ["Si", 0.8333, 0.0, 0.1597], ["Si", 0.6667, 0.1667, 0.1597], ["Si", 0.8333, 0.5, 0.1597], ["Si", 0.0, 0.8333, 0.1597], ["Si", 0.0, 0.3333, 0.1597], ["C", 1.0, 0.5, 0.1729], ["C", 0.1667, 0.8333, 0.1729], ["C", 0.0, 0.0, 0.1729], ["C", 0.1667, 0.3333, 0.1729], ["C", 0.3333, 0.6667, 0.1729], ["C", 0.3333, 0.1667, 0.1729], ["C", 0.5, 0.5, 0.1729], ["C", 0.6667, 0.8333, 0.1729], ["C", 0.5, 1.0, 0.1729], ["C", 0.6667, 0.3333, 0.1729], ["C", 0.8333, 0.6667, 0.1729], ["C", 0.8333, 0.1667, 0.1729], ["Si", 1.0, 0.5, 0.213], ["Si", 0.1667, 0.8333, 0.213], ["Si", 0.0, 0.0, 0.213], ["Si", 0.1667, 0.3333, 0.213], ["Si", 0.3333, 0.6667, 0.213], ["Si", 0.3333, 0.1667, 0.213], ["Si", 0.5, 0.5, 0.213], ["Si", 0.6667, 0.8333, 0.213], ["Si", 0.5, 1.0, 0.213], ["Si", 0.6667, 0.3333, 0.213], ["Si", 0.8333, 0.6667, 0.213], ["Si", 0.8333, 0.1667, 0.213], ["C", 0.1667, 0.6667, 0.2263], ["C", 0.3333, 0.0, 0.2263], ["C", 0.1667, 0.1667, 0.2263], ["C", 0.3333, 0.5, 0.2263], ["C", 0.5, 0.8333, 0.2263], ["C", 0.5, 0.3333, 0.2263], ["C", 0.6667, 0.6667, 0.2263], ["C", 0.8333, 0.0, 0.2263], ["C", 0.6667, 0.1667, 0.2263], ["C", 0.8333, 0.5, 0.2263], ["C", 0.0, 0.8333, 0.2263], ["C", 0.0, 0.3333, 0.2263], ["H", 0.1667, 0.6667, 0.2489], ["H", 0.3333, 0.0, 0.2489], ["H", 0.1667, 0.1667, 0.2489], ["H", 0.3333, 0.5, 0.2489], ["H", 0.5, 0.8333, 0.2489], ["H", 0.5, 0.3333, 0.2489], ["H", 0.6667, 0.6667, 0.2489], ["H", 0.8333, 0.0, 0.2489], ["H", 0.6667, 0.1667, 0.2489], ["H", 0.8333, 0.5, 0.2489], ["H", 0.0, 0.8333, 0.2489], ["H", 0.0, 0.3333, 0.2489], ["O", 0.6938, 0.9193, 0.8537], ["O", 0.1782, 0.8377, 0.9648], ["O", 0.4294, 0.7838, 0.9133], ["O", 0.4816, 0.0825, 0.918], ["Nb", 0.0968, 0.1904, 0.644], ["Hf", 0.3268, 0.881, 0.9345], ["O", 0.6476, 0.8181, 0.9657], ["Hf", 0.6469, 0.6517, 0.641], ["O", 0.8288, 0.3978, 0.9218], ["O", 0.8789, 0.474, 0.841], ["O", 0.0491, 0.7428, 0.671], ["Nb", 0.5355, 0.2794, 0.646], ["O", 0.4065, 0.9464, 0.8606], ["O", 0.9964, 0.4718, 0.6746], ["O", 0.9609, 0.8121, 0.8352], ["O", 0.0112, 0.0084, 0.6154], ["O", 0.1118, 0.101, 0.789], ["O", 0.6196, 0.2666, 0.8792], ["O", 0.2204, 0.9417, 0.9054], ["O", 0.4935, 0.9703, 0.6161], ["Nb", 0.2608, 0.1414, 0.695], ["Nb", 0.1301, 0.638, 0.6899], ["O", 0.8175, 0.9101, 0.8006], ["O", 0.4119, 0.1423, 0.6756], ["O", 0.8311, 0.7938, 0.6609], ["O", 0.955, 0.7787, 0.7695], ["O", 0.1103, 0.0256, 0.6642], ["O", 0.7496, 0.1931, 0.8347], ["O", 0.4206, 0.5934, 0.8688], ["O", 0.8911, 0.1809, 0.7897], ["Hf", 0.3977, 0.1029, 0.8804], ["O", 0.9557, 0.2092, 0.6611], ["O", 0.1525, 0.6561, 0.9186], ["Hf", 0.6832, 0.1905, 0.9377], ["O", 0.8491, 0.6436, 0.9635], ["O", 0.9846, 0.4833, 0.6145], ["O", 0.0105, 0.5108, 0.9665], ["O", 0.2035, 0.8979, 0.7952], ["O", 0.983, 0.1469, 0.8374], ["Nb", 0.0763, 0.2463, 0.8019], ["O", 0.9243, 0.6932, 0.9057], ["O", 0.7474, 0.0664, 0.9094], ["O", 0.3212, 0.5066, 0.9206], ["O", 0.512, 0.5048, 0.6126], ["O", 0.636, 0.8096, 0.6142], ["O", 0.6508, 0.3106, 0.9658], ["O", 0.4979, 0.5236, 0.9644], ["O", 0.0329, 0.5948, 0.7936], ["O", 0.9438, 0.9667, 0.8844], ["O", 0.5927, 0.4571, 0.6614], ["O", 0.138, 0.8311, 0.615], ["Nb", 0.7484, 0.0316, 0.8181], ["O", 0.2396, 0.5433, 0.7077], ["O", 0.4867, 0.17, 0.8281], ["Nb", 0.3096, 0.4632, 0.7331], ["O", 0.3287, 0.6606, 0.6134], ["O", 0.1587, 0.3216, 0.6134], ["Nb", 0.0033, 0.8374, 0.6434], ["O", 0.5261, 0.7167, 0.6621], ["Nb", 0.1144, 0.7331, 0.7666], ["Nb", 0.75, 0.9203, 0.8909], ["O", 0.5006, 0.999, 0.9649], ["Hf", 0.866, 0.3214, 0.6415], ["O", 0.34, 0.3157, 0.7211], ["Hf", 0.3821, 0.9385, 0.8198], ["Nb", 0.3209, 0.5957, 0.7905], ["O", 0.0039, 0.0129, 0.9647], ["O", 0.1334, 0.7262, 0.8588], ["Nb", 0.4434, 0.7986, 0.6394], ["O", 0.8312, 0.1706, 0.6131], ["O", 0.6782, 0.2469, 0.6616], ["Nb", 0.9878, 0.8977, 0.8001], ["O", 0.3034, 0.7142, 0.8205], ["O", 0.3709, 0.2977, 0.8755], ["O", 0.1259, 0.4769, 0.8687], ["O", 0.4455, 0.6045, 0.7558], ["O", 0.2512, 0.3061, 0.8318], ["O", 0.4496, 0.5648, 0.8116], ["O", 0.0822, 0.6691, 0.7278], ["Nb", 0.0741, 0.5651, 0.836], ["O", 0.6489, 0.7432, 0.9115], ["Nb", 0.6679, 0.3146, 0.8431], ["Nb", 0.5046, 0.6754, 0.9417], ["O", 0.1933, 0.3969, 0.7669], ["Nb", 0.1591, 0.1762, 0.9479], ["Nb", 0.4374, 0.4584, 0.8468], ["O", 0.5643, 0.9594, 0.803], ["Nb", 0.9437, 0.5809, 0.935], ["O", 0.1414, 0.1984, 0.9105], ["O", 0.2429, 0.2922, 0.6694], ["O", 0.1607, 0.3291, 0.9665], ["O", 0.3051, 0.7658, 0.6673], ["O", 0.6162, 0.4709, 0.8411], ["O", 0.1867, 0.0089, 0.7211], ["Hf", 0.0443, 0.8355, 0.8765], ["O", 0.1966, 0.036, 0.858], ["O", 0.2944, 0.7312, 0.7667], ["O", 0.8349, 0.6878, 0.6145], ["O", 0.6771, 0.335, 0.6137], ["Hf", 0.1421, 0.1795, 0.8667], ["O", 0.3719, 0.1898, 0.6165], ["O", 0.1447, 0.4529, 0.8129], ["Nb", 0.2722, 0.6003, 0.8952], ["O", 0.815, 0.1676, 0.9651], ["O", 0.3555, 0.6901, 0.9652], ["O", 0.3185, 0.1699, 0.9643]]}, "definitions": "The barrier for holes is the channel's valence edge less the insulator's, and that for electrons is the insulator's conduction edge less the channel's. By our own rule, the glass's valence edge passes over one filled level for every 20 anions, which in oxides usually puts it 0.2 to 0.7 eV under the highest, and with nitrogen can put it further. Its conduction edge passes over up to as many empty levels that are spread over fewer than ten atoms.", "run_times": ["r²SCAN and HSE06 on the channel's crystal (8 atoms): 8 s on 16 vCPUs (Intel Xeon).", "melt, quench and vibrations of the glass with PET-MAD, 6 runs (97 atoms): 1,146 to 1,656 s each on 4 vCPUs (Intel Xeon).", "r²SCAN relaxation of the glass in the DFT code, 6 runs (97 atoms): 334 to 784 s each on 16 vCPUs (AMD EPYC).", "levels of the glass in the DFT code, once with HSE06 and twice with dielectric-dependent PBE0, 6 runs (97 atoms): 303 to 665 s each on 16 vCPUs (AMD EPYC, Intel Xeon).", "melt and quench of the insulator on the channel with PET-MAD, 10 runs (274 atoms): 1,263 to 2,039 s each on 16 vCPUs (AMD EPYC).", "r²SCAN relaxation of the stack in the DFT code, 10 runs (370 atoms): 253 to 561 s each on 16 vCPUs (AMD EPYC, Intel Xeon)."]}